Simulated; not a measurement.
{"defect": "a dangling bond on Ga, backed by two As and one O", "passivant": "OH", "place": "0.4 Å into the In₀.₅Ga₀.₅As from interface 1, the upper cation-terminated (001) face of In₀.₅Ga₀.₅As under Al₂O₃", "stack": "Al₂O₃ on cation-terminated In₀.₅Ga₀.₅As(001)", "series": ["one dangling bond's passivants (at H114, a dangling bond on Ga, backed by two As and one O) in a stack of Al₂O₃ on cation-terminated In₀.₅Ga₀.₅As(001), by the passivant", "OH on the dangling bonds in a stack of Al₂O₃ on cation-terminated In₀.₅Ga₀.₅As(001)"], "model": "The clean cell has 262 atoms and is 11.8 × 11.7 Å in the plane. It repeats 19 Å of In₀.₅Ga₀.₅As and 13 Å of amorphous Al₂O₃, with no vacuum. The cell is a periodic stack of 19 Å of In₀.₅Ga₀.₅As(001), at its own r²SCAN lattice in the plane, and 13 Å of amorphous Al₂O₃, of about 3.2 g/cm³. The alloy is ordered, with In and Ga in alternate planes that are normal to the interface. The channel's two faces have 19 In–O, 14 Ga–O and 2 Ga–H bonds. The film has just enough oxygen to close every shell. The learned potentials NEP89 and PET-MAD melted the film and cooled it over about 140 ps, with restraints that kept the faces' chosen bonds, the layers and a small dipole, and kept it from crystallising. It was chosen from several such quenches for a clean gap and a weak field in the channel, in r²SCAN. r²SCAN made and undid 12 defects in it, to let it settle, and relaxed its atoms and its period. A real interface has many local structures, and this is only one model. The disorder of so small a cell leaves a built-in field of about 0.5 V/nm in the film, in HSE06, which shifts its levels with depth.", "method": "Plane-wave PAW DFT in our DFT code, with waves that fade out about a cutoff of 510 eV and end at 561, the one k-point (¼, ¼, ¼) and 0.01 eV of Gaussian smearing. The meta-GGA r²SCAN and the screened hybrid HSE06 each relaxed all the atoms, at a fixed lattice. The learned potential PET-MAD, which knows no charge, relaxed 10 starts of the bare defect and 50 with the passivant, and proposed their forms. Rough neutral single points, and then the relaxed states' orbitals, suggested which charges could be stable with the Fermi level between about -1.6 and 2.5 eV on HSE06's scale below. No charge past ±4 was tried, nor past ±2 in a cell that differs from the clean one only by an O atom or an added H. r²SCAN relaxed the likeliest forms, and any that were built by rule, with the charge +1, 0 or −1 when bare and 0 with the passivant. In each charge that the passivated one held, it also relaxed any new form among the lowest two that another learned potential found from those forms and 32 or more distortions. For the passivated defect that search had two rounds, whose starts and forms are counted together, repeats included. The second had more and other distortions, and handed up to twice as many forms to r²SCAN. HSE06 relaxed the lowest of them, and further starts. Each charge's lowest state was then solved again with a free spin and a search for lower electronic states. A charge counts only if it stays at the defect, and its periodic images are removed by this study's own solution of Komsa and Pasquarello's model for layered dielectrics. The single points are only of the charges that HSE06 holds. So small a cell can't show a shallow level. A layer's band edges are calculated apart, in the same functional on a k-mesh, and lined up by the potential at its inner atoms. They are the bulk material's, and lack a thin layer's confinement, though a monolayer's are those of the lone sheet. A crystal's have r²SCAN's shift from spin–orbit coupling, which nothing else has, and a glass's lie in the tails of its bands. No energy has vibrations or temperature.", "known_errors": "Against 10 measured activation energies of H₂'s reaction with dangling bonds and of the H's loss, with zero-point terms, HSE06 was 0.35 eV off on average (16% of their size). That missed our marks, but beat predicting no change between like cases. The others' mean misses were: HISS 0.36 eV (17%), r²SCAN 0.39 eV (18%). At the Si and Ge of a channel, its barriers counted from H₂ in the gas were on average 0.33 eV too low (21%), and its energies to free an H atom 0.48 eV too high (18%). Some of the measured barriers count from H₂ dissolved in the oxide, which could move that first error by 0.1 eV (6%) either way. Those are all in Si, SiGe, SiC or SiO₂, and no other material's, passivant's or step's energy was checked. r²SCAN's anharmonic X–H stretches were on average 2.6% from 12 measured ones, some of them on free surfaces. That failed our check, as it did no better between like cases than predicting no change. Against 10 measured levels of dangling bonds at Si and SiC under SiO₂, HSE06 was 0.58 eV off on average (28% of the gap). That failed our check, as it did no better between like cases than predicting no change. On Si its +1/0 levels were on average 0.31 eV too low (28%), and its 0/−1 levels 0.13 eV too high (12%). On SiC those of a C adatom over a second-layer C, which may not be the measured centre, were 2.01 eV too high (62%). Against 46 measured levels of main-group defects in bulk crystals, placed in the middle of such stacks' channels, HSE06 gave a value for 43, and was 0.13 eV off on average (7% of the gap). That missed our marks, but beat predicting no change between like cases. Against 24 measured levels of transition metals placed likewise, HSE06 was 0.18 eV off on average (13% of the gap). That passed our check. Against 9 measured levels in insulators, which are less surely assigned, HSE06 gave a value for 7, and was 0.54 eV off on average (8% of the insulator's calculated gap), mostly too low. That missed our marks, but beat predicting no change between like cases. Against 36 measured valence offsets at insulators, HSE06 was 0.73 eV off on average (36% of their size), mostly too low. That missed our marks, but beat predicting no change between like cases. HSE06's isotropic hyperfine couplings were a median of 22% from 9 measured ones. That missed our marks, but beat predicting no change between like cases. This stack's HSE06 barrier for holes from In₀.₅Ga₀.₅As into amorphous Al₂O₃, as a mean over its interfaces, is 0.50 eV (19%) under one laboratory's measurement. This stack's HSE06 barrier for electrons from the valence edge of In₀.₅Ga₀.₅As into amorphous Al₂O₃, as a mean over its interfaces, is 0.08 eV (2%) under the median of 2 laboratories' measurements. A 4×4 k-mesh moved r²SCAN's formation energies of seven defects by up to 0.03 eV (about 1%) in a stack on Si that is 12 Å wide, and a Si vacancy's by 0.18 eV (about 5%) in one of 11 Å. The search for forms had one round unless the method says two, and it can miss a lower one, above all in a glass. After one round, a harder search put some charge over 0.1 eV lower in r²SCAN in 18 of 70 random defects, by 0.55 eV on average (19% of those formation energies) and up to 1.3. After two, a third round did so in 8 of 50 others, by 0.47 eV on average (23% of those formation energies) and up to 1.0. A state with fewer than two unpaired electrons had our DFT code's light search for lower electronic states, and its standard one lowered none of 180 such states. In 139 defects, VASP's r²SCAN levels on the same structures differed by 0.02 eV on average (0.8% of the first layer's HSE06 gap). In 73 cases drawn at random, a wider search from another seed found a passivated form over 0.1 eV lower in r²SCAN for 21, by up to 3.44 eV (74% of its binding energy). In 69 cases, VASP's r²SCAN binding energy on the same structures differed by 0.03 eV on average (0.5%).", "notes": ["The stack was built round an H atom at this site, so a larger passivant may have less room than one that was there as the insulator grew.", "In each charge the search preferred forms in which the passivant stays as a cap on that atom. One with other bonds can be lower.", "Bare: At a level outside the gap of In₀.₅Ga₀.₅As, one of the two charges would in time give its carrier to those bands. It stays at the defect here, since this thin cell's gap is wider or its own atoms hold it.", "With the passivant: No other charge was run, as no form had an orbital at the defect that could take one in that range. This cell can't show a shallow level.", "With the passivant: The defect may have further levels in its own layer's wider gap, since a charge whose orbital lies in the bands of In₀.₅Ga₀.₅As can't be kept on it here."], "conventions": "Edges, levels and orbitals count from each functional's own valence edge of In₀.₅Ga₀.₅As, where that layer comes nearest to the bare defect. A built-in field makes that edge vary with depth, which moves any energy that changes the charge. A binding energy is what it takes to remove the passivant, and a reaction energy is negative where passivation gives energy off. An energy at an edge or at mid-gap has the Fermi level there in In₀.₅Ga₀.₅As, and each defect in its lowest held charge. Atoms keep their numbers in the clean stack, added ones follow those, and z runs across the layers. Each near atom is at its periodic image nearest the defect, so a bond may cross the cell's edge. An IAO charge is an atom's charge in our DFT code's intrinsic atomic orbitals.", "band_edges_eV": {"HSE06": {"In₀.₅Ga₀.₅As": {"valence": 0.0, "conduction": 0.52}, "amorphous Al₂O₃": {"valence": -2.36, "conduction": 3.07}}, "HISS": {"In₀.₅Ga₀.₅As": {"valence": 0.0, "conduction": 0.84}, "amorphous Al₂O₃": {"valence": -2.87, "conduction": 3.64}}, "TASK": {"In₀.₅Ga₀.₅As": {"valence": 0.0, "conduction": 0.83}, "amorphous Al₂O₃": {"valence": -1.9, "conduction": 4.22}}, "r²SCAN": {"In₀.₅Ga₀.₅As": {"valence": 0.0, "conduction": 0.19}, "amorphous Al₂O₃": {"valence": -1.74, "conduction": 2.63}}, "G₀W₀ from HSE06, in the bulk crystal, on HSE06's scale, with no like correction to the defect's levels": {"known_error": "G₀W₀'s edges aren't shown to be better than the hybrids'. It has no vertex terms or vibrations, its gap of Si is 1.41 eV, or 26% over the 1.12 measured at room temperature, and a start from r²SCAN made seven crystals' gaps 6 to 15% narrower.", "In₀.₅Ga₀.₅As": {"valence": -0.53, "conduction": 0.14}}}, "binding_energy_eV": {"against a free OH radical": {"with both in charge 0": {"HSE06": 4.07, "HISS": 4.16, "r²SCAN": 4.22}, "at the valence edge": {"HSE06": 3.22, "HISS": 3.15, "r²SCAN": 3.66}, "at mid-gap": {"HSE06": 3.48, "HISS": 3.57, "r²SCAN": 3.76}, "at the conduction edge": {"HSE06": 3.74, "HISS": 3.99, "r²SCAN": 3.85}}}, "reaction_energy_at_mid-gap_eV": {"exchanging atoms with O₂ molecules and H₂ molecules": {"HSE06": -3.09, "HISS": -3.34, "r²SCAN": -3.31}, "from H₂O, giving off 1/2 H₂": {"HSE06": -0.48, "HISS": -0.58, "r²SCAN": -0.82}}, "effect on the gap of In₀.₅Ga₀.₅As": {"bare, it has the charge +1 across the gap, as a fixed charge or an ionised donor; with the passivant, it is neutral across the gap": ["HSE06", "HISS", "r²SCAN"]}, "lowest_held_charges_as_the_Fermi_level_rises_through_that_gap": {"bare": {"HSE06": ["+1"], "HISS": ["+1"], "TASK": ["+1", "0"], "r²SCAN": ["+1"]}, "passivated": {"HSE06": ["0"], "HISS": ["0"], "r²SCAN": ["0"]}}, "charge_transition_levels_eV": {"bare": {"+1/0": {"HSE06": 0.85, "HISS": 1.01, "TASK": 0.64, "r²SCAN": 0.56}, "0/−1": {"HSE06": 0.95, "HISS": 1.18, "TASK": 0.98, "r²SCAN": 0.73}}, "passivated": "No deep level was found."}, "agreement_of_the_functionals": {"spread_of_the_binding_energy_at_mid-gap": "0.28 eV, or 8% of HSE06's binding energy", "all_give_the_reaction_with_the_elements_one_sign": true, "all_give_one_effect_on_the_gap": true}, "bare_at_mid-gap_in_HSE06": [{"charge": "+1", "net_spin_moment_mu_B": 0, "atoms": [{"atom": "Ga102", "bonds_angstrom": {"O108": 1.83, "As94": 2.405, "As93": 2.49}, "bond_angles_degrees": [114.0, 115.5, 127.2], "iao_charge": 0.63, "iao_charge_in_the_clean_stack": 0.43}], "largest_move_of_a_host_atom_angstrom": {"within 5 Å": 0.49, "beyond": 0.04}, "included_correction_for_periodic_images_eV": 0.05}], "passivated_in_HSE06": [{"charge": "0", "net_spin_moment_mu_B": 0, "atoms": [{"atom": "O263", "bonds_angstrom": {"H264": 0.963, "Ga102": 1.827}, "bond_angles_degrees": [110.3], "iao_charge": -0.79}, {"atom": "H264", "bonds_angstrom": {"O263": 0.963}, "iao_charge": 0.36}, {"atom": "Ga102", "bonds_angstrom": {"O263": 1.827, "O108": 1.916, "As94": 2.459, "As93": 2.533}, "bond_angles_degrees": [96.7, 105.6, 106.2, 110.2, 116.9, 120.5], "iao_charge": 0.71, "iao_charge_in_the_clean_stack": 0.43}], "new_bonds_angstrom": {"Ga102–O263": 1.83, "O263–H264": 0.96}, "largest_move_of_a_host_atom_angstrom": {"within 5 Å": 0.15, "beyond": 0.06}, "included_correction_for_periodic_images_eV": 0.0, "near_atoms_angstrom": {"O263": [0.13, 0.55, 0.13], "H264": [0.78, 0.09, 0.66], "Ga102": [-0.91, -0.64, -0.79], "O108": [-1.87, -1.93, 0.25], "O231": [1.73, -0.96, 2.13], "As94": [0.62, -1.93, -2.21], "O182": [-1.15, -0.39, 2.84], "As93": [-2.16, 1.07, -2.18], "O111": [2.89, 1.14, 1.12], "Al241": [-1.7, -2.0, 2.07], "Al147": [0.57, -0.19, 3.29], "Al145": [3.3, -0.53, 1.42], "In99": [2.46, 2.68, -0.36], "O256": [-0.14, -2.99, 2.44], "O107": [3.72, -1.36, -0.07], "In97": [2.53, -2.99, -0.65], "O155": [1.25, 1.43, 3.58], "O109": [1.91, -3.45, 1.27], "Al202": [2.6, 2.04, 2.59], "Al188": [1.69, -2.63, 2.95], "In101": [-3.65, -3.07, -0.39]}}], "hydrogen's_vibrations_in_r²SCAN": {"charge": "0", "stretches_with_only_that_bond's_atoms_moving_per_cm": [{"bond": "O263–H264", "length_angstrom": 0.967, "with_H": {"harmonic": 3692, "anharmonic_fundamental": 3490}, "with_D": {"harmonic": 2688, "anharmonic_fundamental": 2580}}]}, "higher_forms_with_the_passivant": {"charge 0": {"r²SCAN": [{"eV_higher": 0.07, "net_spin_moment_mu_B": 0, "new_bonds_angstrom": {"Ga102–O263": 1.84, "O263–H264": 0.96}}]}}, "run_times": ["r²SCAN relaxation in our DFT code, 12 runs (261 to 263 atoms): 158 to 656 s each on 16 vCPUs (AMD EPYC, AMD EPYC 9755, AMD EPYC 9R45, Intel Xeon, Intel Xeon 6975P-C).", "search of the defect's forms with the learned potential PET-MAD, 3 runs (261 to 263 atoms): 201 to 412 s each on 16 vCPUs (AMD EPYC).", "r²SCAN single point with a search for lower states in our DFT code, 5 runs (261 to 263 atoms): 114 to 268 s each on 32 vCPUs (AMD EPYC).", "r²SCAN rough single points on the proposed forms in our DFT code, 3 runs (261 to 263 atoms): 58 to 253 s each on 16 vCPUs (AMD EPYC, Intel Xeon 6975P-C).", "HSE06 relaxation in our DFT code, 5 runs (261 to 263 atoms): 266 to 568 s each on 32 vCPUs (AMD EPYC).", "HSE06 single point with a search for lower states in our DFT code, 4 runs (261 to 262 atoms): 55 to 105 s each on one H200.", "HSE06 relaxation in our DFT code (261 atoms): 43 s on one H200.", "HISS single point with a search for lower states in our DFT code, 3 runs (261 atoms): 72 to 185 s each on one H200.", "HISS single point with a search for lower states in our DFT code, 2 runs (262 to 263 atoms): 68 to 74 s each on one H100.", "TASK single point with a search for lower states in our DFT code, 4 runs (261 to 262 atoms): 114 to 194 s each on 32 vCPUs (AMD EPYC).", "relaxations with a learned potential, and not DFT, 2 runs (263 atoms): 9 to 12 s each on one shared H100.", "HSE06 single point with a search for lower states in our DFT code (263 atoms): 1,523 s on 60 vCPUs (Intel Xeon).", "r²SCAN displacements of hydrogen in our DFT code (263 atoms): 431 s on 16 vCPUs (AMD EPYC)."]}